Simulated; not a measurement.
{"material": "amorphous SiO₂/largely crystalline HfO₂ with an oxide layer of Ga, at 3.6×10¹⁴ cations/cm²", "family": "thinner and thicker dipole layers between amorphous silica and largely crystalline hafnia", "design": {"dopant": "Ga", "codopant": null, "share": 50, "cations": 4}, "added_cations_1e14_per_cm2": {"Ga": 3.63}, "method": "Learned potentials made this structure. NEP89 quenched the two films, and PET-MAD relaxed them, and then, with every mass set to 25 u, melted the middle of the stack at 5000 K, held it at 3200 K for 4.5 ps, cooled it to 1400 K in 9 ps and then to 100 K, and relaxed it. r²SCAN at 500 eV (PAW, Γ point, dipole correction) then relaxed it for up to 12 steps, towards 0.12 eV/Å. Atoms tagged 0 stayed where the potentials put them, and those tagged 2 moved as one body. The undoped stacks' and crystalline oxides' values were calculated beforehand in the DFT code, with the same PAW files. A threshold shift is the vacuum step of a blank, which is the same stack with a layer of HfO₂, less this stack's. The blank's layer has as many cations as this one. What HSE06 adds to the blank is taken from a blank with eight. No cell was tested for whether bonds still join the silica to the hafnia.", "check_against_measurements": "At this dose the method failed its check. With La, Al and Y, mean shifts from the blank were 0.165 V off, where predicting no shift gives 0.166, though the three came out in the measured order. From the stack with no layer, which wasn't the check's zero, they were 0.05 V off. The measured values were interpolated or scaled from other doses, and the other elements and quantities are unchecked at this one. No measured shift was compared for Ga.", "limits": "There is no silicon channel, gate metal or fixed charge, and the layer was put at the interface by hand. The potentials have no explicit long-range electrostatics. PET-MAD's energies favour large dipoles more than r²SCAN's do, so it probably exaggerates differences between layers. The slab's free faces can set its gap. The melt's height is fixed by an assumed volume for each oxide, which the added thickness mostly repeats.", "note": "This is one small glass. Its step scatters from glass to glass by 0.6 to 1.2 V, depending on the layer, so only the mean of many is a prediction. A state's shares are as the DFT code divides it among the atoms, and another division would give other shares.", "zero_of_the_shifts": "The blank only adds HfO₂ to HfO₂, which should shift nothing, yet its vacuum step lies 0.21 ± 0.05 V from that of the stack with no layer, for an unknown cause. So the zero of these shifts is unsure by about that much, and those from the blank were mostly more negative than the measured ones.", "threshold_shift_of_all_cells_V": {"mean": 0.1, "standard_error": 0.074, "cells": 126, "mean_from_the_stack_with_no_layer": 0.311}, "r2SCAN": {"vacuum_step_hafnia_less_silica_eV": -0.559, "slab_gap_eV": 3.244, "highest_filled_state_shares": {"O": 0.95, "Si": 0.0, "Hf": 0.05, "Ga": 0.0}, "lowest_empty_state_shares": {"O": 0.55, "Si": 0.02, "Hf": 0.13, "Ga": 0.3}, "threshold_shift_V": -1.293, "largest_force_left_eV_per_angstrom": 0.111, "dopants": {"Ga": {"effective_coordination_number": 3.55, "oxygen_bond_angstrom": 1.822, "share_of_its_oxygens_on_Si": 0.17, "share_of_its_oxygens_on_Hf": 0.83}}, "Si_O_Si_bridges": 43, "oxygens_on_one_Si": 10, "O_O_bonds": 0}, "structure_from_the_learned_potentials": {"cell_angstrom": [10.5, 10.5, 28.0], "elements": "O O O O Si O Si O O O O O Si O O Si Si Si O Si Si O O O Si O Si O O Si O O O Si O O O O O Si Si O O Si O O O O O Si Si O O O O O O Si Si O Si O O O Si Si O O Si O O Si O O Hf Hf O O O O O O O O O Hf Hf O Hf O Hf Hf Hf Hf O O Hf O Hf O O O O O O O O Hf Hf O Hf Hf Hf O O O Hf O O O O O O Hf O Hf O O O O O O Hf Hf O O O Hf O O O O Hf Hf O Ga O Ga O O O O Ga Ga", "tags": "1011000011011110101110010000111011011111000100010111010000001110010100101121121211222112121112222122121112122222112222212112111112122121111222121111111111", "positions_angstrom": [[2.902, 7.826, 10.452], [8.443, 6.073, 8.028], [6.755, 5.564, 12.696], [4.908, 0.015, 12.289], [9.724, 2.888, 8.509], [2.887, 0.908, 8.213], [4.263, 3.494, 7.181], [10.034, 6.24, 6.018], [0.731, 9.201, 10.356], [1.571, 7.951, 14.897], [4.219, 4.968, 6.514], [10.118, 6.567, 10.248], [3.411, 1.874, 9.461], [5.128, 6.709, 10.936], [2.418, 5.534, 14.933], [7.697, 0.242, 6.039], [8.74, 1.973, 17.829], [8.454, 5.959, 6.394], [4.779, 5.125, 16.323], [2.44, 3.956, 11.379], [5.646, 6.755, 12.519], [3.634, 6.554, 8.376], [2.22, 6.694, 6.212], [9.32, 1.032, 12.492], [1.938, 1.7, 7.127], [7.77, 4.581, 5.804], [6.352, 8.117, 6.298], [4.83, 7.526, 6.154], [7.877, 5.275, 10.384], [5.784, 0.378, 10.94], [8.183, 3.36, 12.114], [3.028, 2.708, 6.425], [8.902, 8.831, 9.208], [9.097, 5.635, 9.395], [8.655, 2.882, 7.321], [9.174, 2.04, 9.854], [4.021, 9.185, 14.292], [4.465, 6.257, 13.578], [2.398, 2.496, 10.594], [8.57, 1.864, 11.358], [7.491, 9.409, 8.682], [9.236, 10.458, 5.595], [0.541, 7.594, 8.112], [1.774, 8.49, 11.362], [6.641, 9.567, 5.566], [3.904, 3.24, 8.773], [10.012, 4.357, 9.144], [6.575, 9.8, 10.007], [6.643, 8.289, 7.881], [3.767, 6.529, 10.023], [8.035, 4.998, 11.965], [2.357, 9.638, 12.302], [7.672, 0.173, 7.673], [1.07, 7.259, 12.235], [0.144, 10.117, 7.88], [0.609, 8.67, 5.711], [5.844, 3.1, 7.01], [0.024, 8.908, 8.96], [0.727, 7.261, 6.512], [7.322, 1.73, 5.486], [0.196, 6.012, 11.662], [0.94, 4.582, 11.634], [3.117, 5.134, 10.491], [1.306, 0.767, 5.955], [0.179, 10.134, 6.25], [3.526, 10.309, 13.2], [0.671, 2.4, 7.928], [9.374, 5.715, 12.564], [3.73, 6.478, 6.778], [7.495, 7.1, 5.752], [4.668, 1.088, 10.038], [7.357, 3.101, 6.393], [4.788, 5.162, 18.878], [10.027, 1.884, 18.867], [7.414, 7.138, 22.086], [0.6, 3.612, 18.279], [9.037, 3.552, 17.388], [8.562, 1.888, 22.513], [5.462, 7.787, 15.885], [8.888, 3.639, 20.7], [7.32, 1.757, 18.477], [1.789, 8.856, 18.882], [3.312, 5.384, 22.511], [0.914, 3.635, 20.508], [0.875, 8.887, 22.466], [2.812, 10.494, 18.713], [9.049, 0.562, 14.654], [8.563, 8.886, 22.514], [3.876, 3.561, 17.917], [6.162, 3.64, 20.501], [2.061, 1.593, 15.776], [4.09, 4.251, 14.457], [1.521, 6.912, 18.452], [7.414, 3.638, 22.087], [3.318, 8.891, 22.51], [6.121, 8.889, 22.455], [4.754, 8.89, 20.98], [0.711, 3.108, 16.074], [10.005, 8.888, 20.991], [3.317, 1.888, 22.509], [7.076, 0.6, 14.001], [3.633, 3.638, 20.693], [5.769, 10.495, 16.353], [2.16, 2.08, 18.027], [10.472, 5.508, 18.803], [3.638, 7.138, 20.7], [6.248, 8.134, 13.046], [4.753, 1.89, 20.98], [7.417, 0.136, 22.087], [0.873, 1.889, 22.468], [10.005, 1.889, 20.992], [2.167, 3.636, 22.09], [6.168, 0.13, 18.254], [8.969, 0.95, 16.606], [8.886, 7.141, 20.695], [6.117, 5.389, 22.458], [2.167, 7.138, 22.091], [6.164, 7.136, 20.499], [0.916, 7.141, 20.507], [2.276, 4.781, 18.117], [3.637, 0.141, 20.693], [2.429, 10.299, 16.713], [3.592, 2.906, 15.972], [2.172, 0.137, 22.092], [3.161, 7.197, 17.186], [5.377, 6.55, 17.568], [9.725, 5.655, 15.394], [8.225, 9.076, 15.271], [4.571, 1.712, 18.772], [0.869, 5.392, 22.459], [7.335, 6.516, 17.401], [8.559, 5.391, 22.51], [4.751, 5.387, 20.982], [3.584, 7.322, 15.188], [6.121, 1.891, 22.454], [4.553, 9.346, 18.798], [0.489, 0.146, 15.071], [8.467, 8.024, 16.997], [7.668, 9.239, 18.223], [8.89, 0.138, 20.701], [0.916, 0.137, 20.511], [6.165, 0.137, 20.501], [6.154, 9.39, 14.722], [10.001, 5.391, 20.986], [0.075, 7.935, 17.146], [0.806, 6.275, 14.973], [8.668, 2.648, 14.602], [1.036, 9.217, 16.109], [6.96, 1.436, 11.364], [5.712, 3.376, 13.972], [2.975, 1.066, 14.027], [3.133, 3.749, 12.792], [9.539, 3.856, 15.632], [7.083, 2.405, 13.618]]}, "structure_after_r2SCAN": {"cell_angstrom": [10.5, 10.5, 28.0], "elements": "O O O O Si O Si O O O O O Si O O Si Si Si O Si Si O O O Si O Si O O Si O O O Si O O O O O Si Si O O Si O O O O O Si Si O O O O O O Si Si O Si O O O Si Si O O Si O O Si O O Hf Hf O O O O O O O O O Hf Hf O Hf O Hf Hf Hf Hf O O Hf O Hf O O O O O O O O Hf Hf O Hf Hf Hf O O O Hf O O O O O O Hf O Hf O O O O O O Hf Hf O O O Hf O O O O Hf Hf O Ga O Ga O O O O Ga Ga", "tags": "1011000011011110101110010000111011011111000100010111010000001110010100101121121211222112121112222122121112122222112222212112111112122121111222121111111111", "positions_angstrom": [[2.873, 7.723, 10.486], [8.443, 6.073, 8.028], [6.736, 5.451, 12.629], [4.966, -0.07, 12.215], [9.724, 2.888, 8.509], [2.887, 0.908, 8.213], [4.263, 3.494, 7.181], [10.034, 6.24, 6.018], [0.749, 9.17, 10.355], [1.774, 7.898, 14.786], [4.219, 4.968, 6.514], [10.073, 6.571, 10.242], [3.419, 1.869, 9.458], [5.174, 6.666, 10.835], [2.568, 5.469, 14.94], [7.697, 0.242, 6.039], [8.924, 1.876, 17.681], [8.454, 5.959, 6.394], [4.997, 5.064, 16.13], [2.422, 3.923, 11.362], [5.7, 6.696, 12.408], [3.634, 6.554, 8.376], [2.22, 6.694, 6.212], [9.422, 0.969, 12.389], [1.938, 1.7, 7.127], [7.77, 4.581, 5.804], [6.352, 8.117, 6.298], [4.83, 7.526, 6.154], [7.848, 5.204, 10.334], [5.813, 0.358, 10.89], [8.23, 3.286, 12.05], [3.028, 2.708, 6.425], [8.905, 8.841, 9.209], [9.079, 5.619, 9.391], [8.655, 2.882, 7.321], [9.207, 2.0, 9.804], [4.17, 9.111, 14.216], [4.505, 6.221, 13.447], [2.384, 2.468, 10.572], [8.616, 1.806, 11.303], [7.491, 9.409, 8.682], [9.236, 10.458, 5.595], [0.541, 7.594, 8.112], [1.763, 8.43, 11.378], [6.641, 9.567, 5.566], [3.904, 3.24, 8.773], [10.012, 4.357, 9.144], [6.546, 9.75, 9.968], [6.643, 8.289, 7.881], [3.772, 6.474, 10.01], [8.025, 4.907, 11.908], [2.404, 9.555, 12.301], [7.672, 0.173, 7.673], [1.006, 7.229, 12.248], [0.144, 10.117, 7.88], [0.609, 8.67, 5.711], [5.844, 3.1, 7.01], [0.024, 8.908, 8.96], [0.727, 7.261, 6.512], [7.322, 1.73, 5.486], [0.152, 5.982, 11.641], [0.93, 4.575, 11.588], [3.151, 5.071, 10.481], [1.306, 0.767, 5.955], [0.179, 10.134, 6.25], [3.618, 10.218, 13.148], [0.671, 2.4, 7.928], [9.333, 5.651, 12.52], [3.73, 6.478, 6.778], [7.495, 7.1, 5.752], [4.698, 1.112, 10.02], [7.357, 3.101, 6.393], [5.038, 5.02, 18.69], [10.241, 1.755, 18.672], [7.648, 6.995, 21.891], [0.801, 3.507, 18.116], [9.205, 3.454, 17.258], [8.796, 1.746, 22.319], [5.682, 7.694, 15.742], [9.122, 3.497, 20.506], [7.526, 1.63, 18.364], [2.036, 8.73, 18.702], [3.545, 5.242, 22.317], [1.148, 3.493, 20.314], [1.109, 8.745, 22.272], [3.056, 10.378, 18.534], [9.198, 0.462, 14.511], [8.797, 8.744, 22.32], [4.086, 3.439, 17.78], [6.396, 3.498, 20.307], [2.206, 1.526, 15.663], [4.199, 4.186, 14.356], [1.756, 6.79, 18.291], [7.648, 3.495, 21.893], [3.551, 8.749, 22.316], [6.355, 8.747, 22.261], [4.987, 8.748, 20.786], [0.87, 3.049, 15.915], [10.239, 8.746, 20.797], [3.55, 1.746, 22.315], [7.207, 0.522, 13.888], [3.867, 3.495, 20.498], [5.928, 10.419, 16.196], [2.355, 1.969, 17.864], [10.683, 5.401, 18.606], [3.872, 6.996, 20.506], [6.36, 8.058, 12.892], [4.987, 1.747, 20.786], [7.651, -0.006, 21.893], [1.106, 1.747, 22.274], [10.239, 1.746, 20.798], [2.401, 3.494, 21.896], [6.416, -0.019, 18.076], [9.101, 0.852, 16.451], [9.12, 6.999, 20.501], [6.35, 5.246, 22.263], [2.401, 6.995, 21.897], [6.398, 6.994, 20.305], [1.15, 6.998, 20.312], [2.498, 4.656, 17.991], [3.87, -0.002, 20.499], [2.616, 10.205, 16.544], [3.745, 2.832, 15.842], [2.405, -0.005, 21.898], [3.434, 7.081, 17.108], [5.627, 6.436, 17.419], [9.892, 5.618, 15.271], [8.409, 8.966, 15.073], [4.772, 1.553, 18.588], [1.103, 5.25, 22.265], [7.574, 6.336, 17.171], [8.793, 5.248, 22.316], [4.984, 5.245, 20.788], [3.765, 7.252, 15.116], [6.355, 1.748, 22.26], [4.803, 9.207, 18.613], [0.635, 0.077, 14.941], [8.69, 7.841, 16.762], [7.882, 9.061, 17.979], [9.123, -0.005, 20.507], [1.149, -0.006, 20.317], [6.398, -0.005, 20.306], [6.322, 9.295, 14.591], [10.235, 5.249, 20.792], [0.284, 7.834, 16.988], [0.977, 6.241, 14.86], [8.798, 2.586, 14.513], [1.201, 9.159, 15.975], [7.027, 1.363, 11.276], [5.744, 3.231, 13.779], [3.105, 1.01, 13.924], [3.083, 3.702, 12.782], [9.688, 3.812, 15.513], [7.193, 2.334, 13.624]]}, "run_times": ["melt and quench of 2 cells with the learned potential PET-MAD, 64 runs (154 atoms): 1,950 to 4,652 s each on 4 vCPUs (AMD EPYC, Intel Xeon).", "r²SCAN relaxation, 128 runs (154 atoms): 86 to 663 s each on 16 vCPUs (AMD EPYC, Intel Xeon).", "HSE06 single point, 4 runs (154 atoms): 330 to 685 s each on 16 vCPUs (AMD EPYC, Intel Xeon)."]}